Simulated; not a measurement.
{"formula": "Cs2RbAgCl5", "space_group": "Cmc2_1", "property": "orbital make-up of the electronic states", "method": {"name": "r²SCAN+rVV10, with Löwdin's projections of the states", "program": "our DFT code", "known_error": "In our tests on 61 crystals, our DFT code and VASP agreed within 0.05 eV on a centre and 1 point on a share nine times in ten, but another choice of orbitals often changes a share by 10 to 60% of itself, and typically moves a centre by 0.1 eV, or by 0.3 for an early metal's d and 0.7 for a metal's p."}, "notes": ["Our DFT code projects the states on free atoms' orbitals, made orthogonal by Löwdin's method, and our own script averages over energy, so counts and shares are approximate.", "A shell's centre is the mean energy of the middle 80% of its filled states, over all its element's atoms, and its marks are the means around their 10% and 90% points. Its count includes its share of the bonds, so a formally empty shell has one too.", "Energies are from the Fermi level, and states are counted down to −12 eV, or −17 for Cs 5p, Rb 4p and Cl 3p. A shell may have gaps between its marks, so its centre is a mean and needn't be a level. Weight in a distant band can pull a mark far out, and the centre too.", "Densities of states are of both spins, and are converged to about 5%, except beside narrow peaks and in dips. Those at the Fermi level are averaged over about 0.1 eV, so beside a steep edge they take in its tail.", "The empty d shells of Cs and Rb aren't projected on, though those of Ca, Sr and Ba are. So the other atoms' figures take in part of that weight, and can read up to about a fifth higher than they would beside one of those three.", "The rest of the states lies in shells that aren't named, such as most elements' outer s, or in no orbital, as between the atoms. Most metals' empty p shells aren't projected on, so their neighbours' counts and shares take in part of that weight.", "These states are calculated without spin–orbit coupling, which would split Cs 5p and Rb 4p."], "caution": "The crystal's structure or ground state is in some doubt; see the notes after the results.", "values": {"filled_shells": {"Cs 5p": {"electrons_per_atom": 6.0, "centre_eV": -6.9, "lower_mark_eV": -7.2, "upper_mark_eV": -6.4}, "Rb 4p": {"electrons_per_atom": 6.0, "centre_eV": -9.57, "lower_mark_eV": -9.7, "upper_mark_eV": -9.4}, "Ag 4d": {"electrons_per_atom": 9.5, "centre_eV": -3.32, "lower_mark_eV": -4.6, "upper_mark_eV": -1.3}, "Cl 3p": {"electrons_per_atom": 5.7, "centre_eV": -1.77, "lower_mark_eV": -4.0, "upper_mark_eV": -0.9}}, "states_at_the_fermi_level_per_eV_per_atom": 0.35, "mean_states_per_eV_per_atom_in_ranges_from_the_fermi_level": {"−1.5 to 0 eV": 1.08, "−0.3 to 0 eV": 0.32, "0 to 0.3 eV": 0.13, "0 to 1.5 eV": 0.076}, "shares_at_the_fermi_level_percent": {"Cl 3p": 67, "Ag 4d": 31, "the rest": 2}, "states_at_the_fermi_level_per_eV_per_atom_of_its_element": {"Ag 4d": 0.98, "Cl 3p": 0.42}}, "structure": {"cell": {"a": 4.92, "b": 20.825, "c": 11.403}, "sites": [["Cs", "4a", 0, 0.0998, 0], ["Cs", "4a", 0, 0.2277, 0.2996], ["Rb", "4a", 0, 0.1148, 0.5713], ["Ag", "4a", 0, 0.508, 0.2607], ["Cl", "4a", 0, -0.01, 0.7631], ["Cl", "4a", 0, 0.2704, 0.0114], ["Cl", "4a", 0, 0.3889, 0.2794], ["Cl", "4a", 0, 0.3764, 0.7168], ["Cl", "4a", 0, 0.4819, 1.0071]], "relaxed_in": "r²SCAN+rVV10", "starting_structure": "a calculated one from the Alexandria database"}, "ground_state": {"method": "r²SCAN+rVV10", "program": "our DFT code", "energy_above_hull_meV_per_atom": 63, "magnetic_order": "none"}, "notes_on_the_results": {"notes": ["Within 1.5 eV of the Fermi level the density of states, per eV and atom and averaged over about 0.1 eV, is highest (2.56) at −1.25 eV. It stays above half of that from −1.98 to −0.93 eV, which reaches beyond those 1.5 eV. Within 1.5 eV of the Fermi level it is lowest (0.000) at the upper end of that range.", "The remaining notes are on the crystal's structure and ground state.", "The crystal's relaxation moved far from the starting structure.", "By the formula's charges, there are holes on its Ag or its anions, which r²SCAN+rVV10 may spread too far. So the real crystal may have moments or a gap, as most other salts with such holes do in our calculations."]}, "run_times": {"this_property": ["Our DFT code, r²SCAN+rVV10 single point with density of states (18 atoms, 192 k-points, 1,176-point k-mesh for the density of states): 7.1 min on 16 vCPUs (Intel Xeon)."]}}